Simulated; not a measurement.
{"formula": "Ca2Fe2P2N", "space_group": "C2/m", "property": "magnetic ground state among collinear orders", "method": {"name": "r²SCAN", "program": "dft", "known_error": "On insulators without a U in our tests, it told rightly whether a magnet has a net moment or is an antiferromagnet in 124 of 135, missed measured ordered moments by 0.4 μB on average, and gave an order to 9 of 22 that really have none. Its competing phases and elements may have used any of our builds. Put on one zero, their energies agreed within 0.13 meV per atom in nine of ten, but about one magnetic run in fifty ended in another state."}, "notes": ["The moments are spins alone, and a site's is that within a sphere whose radius is about 0.4 of its atom's shortest bond.", "r²SCAN's large moments can open a gap in a chalcogenide or pnictide of Fe, Co or Ni that is really a metal, as FeSe is, though a real gap may also be over twice as wide."], "caution": "Some of these results are doubtful; see the notes after them.", "structure": {"cell": {"a": 10.926, "b": 3.725, "c": 6.708, "beta": 122.44}, "sites": [["Ca", "4i", 0.4452, 0, 0.7038], ["Fe", "4i", 0.1877, 0, 0.0712], ["P", "4i", 0.1837, 0, 0.7199], ["N", "2a", 0, 0, 0]], "relaxed_in": "r²SCAN", "starting_structure": "a calculated one from the Alexandria database"}, "values": {"magnetic_order": "antiferromagnetic", "kind_of_order_is_decided_in_this_method": true, "net_moment_μB_per_formula_unit": 0.0, "site_moments_μB": {"Fe": [2.53, -2.53]}, "list_of_orders": [{"order": "the ground state's order (spins opposed in half of the Fe–Fe pairs at 2.76 Å, all at 3.68 Å and all at 6.13 Å)", "energy_meV_per_magnetic_atom": -506}, {"order": "spins opposed in half of the Fe–Fe pairs at 2.76 Å, all at 3.68 Å and none at 6.13 Å", "energy_meV_per_magnetic_atom": -487}, {"order": "spins opposed in all of the Fe–Fe pairs at 2.76 Å, all at 3.68 Å and all at 6.13 Å", "energy_meV_per_magnetic_atom": -328}, {"order": "spins opposed in none of the Fe–Fe pairs at 2.76 Å, all at 3.68 Å and all at 6.13 Å", "energy_meV_per_magnetic_atom": -256}, {"order": "parallel spins", "energy_meV_per_magnetic_atom": 0}]}, "ground_state": {"method": "r²SCAN", "program": "dft", "energy_above_hull_meV_per_atom": 0}, "notes_on_the_results": {"notes": ["By their coarse meshes of k-points, the list's energies can be several meV off.", "Spins are opposed in half of the Fe–Fe pairs at 2.76 Å and in all at 3.68 Å. The pairs that N bridges at over 140° are Fe–N–Fe at 3.68 Å (180°), all opposed.", "This is the lowest state found from 30 collinear starts. The list's distances and energies, per Fe, are from rougher runs with fewer k-points, on one structure close to the final one. With the two compared states relaxed and with the full k-points, this state lies 407 meV per Fe below parallel spins. The list leaves out further states, from −201 up.", "In its magnetic order, a distortion shifts atoms by up to 0.04 Å, which is averaged out in the structure that is given."]}}